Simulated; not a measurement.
{"formula": "Ac2AsH2I", "space_group": "P-3m1", "property": "electric field gradients and quadrupole couplings", "method": {"name": "r²SCAN", "program": "dft", "known_error": "In our tests on 74 crystals, 83 quadrupole couplings of various elements lay typically 10% from the measured ones, and within 25% four times in five, though small ones can be far off."}, "notes": ["The gradients are for atoms at rest. Vzz is the tensor's principal value of largest size. A coupling is the size of eQVzz/h, for the isotope's tabulated quadrupole moment Q (Stone, IAEA, INDC(NDS)-0833, 2021).", "Spin–orbit coupling is left out, which can move the gradients at and beside I. In our tests it moved some heavy elements' by next to nothing, and Bi's in Bi₂Se₃ by over half.", "We haven't compared a gradient at Ac with measurement, so the known error doesn't cover it.", "Our tests had no ²H.", "The remaining notes are on the crystal's structure and ground state.", "The gap in r²SCAN is typically 20 to 30% too narrow, by our tests."], "values": {"sites": {"Ac": {"Vzz_1e21_V_per_m2": 24.2, "asymmetry": 0.0}, "As": {"Vzz_1e21_V_per_m2": 0.49, "asymmetry": 0.0, "isotope": "75As", "quadrupole_coupling_size_MHz": 3.7, "highest_NQR_line_MHz": 1.85}, "H": {"Vzz_1e21_V_per_m2": -0.28, "asymmetry": 0.0, "isotope": "2H", "quadrupole_coupling_size_MHz": 0.019, "highest_NQR_line_MHz": 0.014}, "I": {"Vzz_1e21_V_per_m2": 12.5, "asymmetry": 0.0, "Vzz_axis": "along c", "isotope": "127I", "quadrupole_coupling_size_MHz": 209, "highest_NQR_line_MHz": 62.6}}}, "structure": {"cell": {"a": 4.361, "c": 9.03}, "sites": [["Ac", "2d", "1/3", "2/3", 0.2109], ["As", "1a", 0, 0, 0], ["H", "2d", "1/3", "2/3", 0.7533], ["I", "1b", 0, 0, 0.5]], "relaxed_in": "r²SCAN", "starting_structure": "a calculated one from the Alexandria database"}, "ground_state": {"method": "r²SCAN", "program": "dft", "energy_above_hull_meV_per_atom": 0, "magnetic_order": "none"}, "notes_on_the_results": {"notes": ["By Löwdin's projections, I's p orbital along the axis of Vzz holds 1.65 electrons, and the two across it 1.75 each on average. These counts move charge from anions to cations, so they compare only between sites with like neighbours, and to about 0.03 electron. In our tests an imbalance of under 0.2 electron followed the gradient poorly."]}, "run_times": {"this_property": ["r²SCAN single point with electric field gradients (6 atoms, 300 k-points): 18 s on 4 vCPUs (Intel Xeon).", "r²SCAN single point (6 atoms, 300 k-points): 21 s on 4 vCPUs (Intel Xeon).", "Together these used 2.6 vCPU-minutes."]}}